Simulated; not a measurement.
{"formula": "RaMgCr2O8", "space_group": "P-3m1", "property": "spin–orbit splittings at the band edges", "method": {"name": "r²SCAN with spin–orbit coupling", "program": "dft", "known_error": "In our tests on 11 semiconductors with no atom heavier than tellurium, r²SCAN's split-off energies were typically 5% under the measured ones (in Carrier and Wei, arXiv:cond-mat/0403409), while its gaps are usually too narrow, and its spin splittings have had only one test against measurement (Sakano et al., arXiv:1205.3005)."}, "notes": ["The bands, and so the gap, were made self-consistent with spin–orbit coupling, with no atom moved.", "The crystal has an inversion, which with time reversal keeps every level twofold, so no band's spins are split.", "The remaining notes are on the crystal's structure and ground state.", "Nearly all the compounds of Ra from which the hull is built are copies of like elements' compounds, so a missing competing phase is likelier than usual.", "In a chromate or an alkali metal's vanadate, the gap in r²SCAN can be too wide, as four were by 15 to 23% in our tests."], "values": {"r²SCAN_gap_without_the_coupling_eV": 2.88, "r²SCAN_gap_with_the_coupling_eV": 2.88, "valence_top_at": "Γ", "conduction_bottom_at": "Γ", "valence_spin_splitting_meV": 0, "valence_spin_splitting_coefficient_α_eV_Å": 0, "conduction_spin_splitting_meV": 0, "conduction_spin_splitting_coefficient_α_eV_Å": 0}, "structure": {"cell": {"a": 5.46, "c": 7.433}, "sites": [["Ra", "1a", 0, 0, 0], ["Mg", "1b", 0, 0, 0.5], ["Cr", "2d", "1/3", "2/3", 0.2573], ["O", "2d", "1/3", "2/3", 0.0377], ["O", "6i", 0.1687, 0.8313, 0.3256]], "relaxed_in": "r²SCAN", "starting_structure": "a guess, made by putting other elements into another crystal's structure, with its cell estimated from like compounds, by learned potentials and a fit to DFT's volumes"}, "ground_state": {"method": "r²SCAN", "program": "dft", "energy_above_hull_meV_per_atom": 4, "magnetic_order": "none"}, "notes_on_the_results": {"notes": ["Without the coupling, neither edge is a threefold level that lies clear of the other bands, so no split-off energy is given."]}, "run_times": {"this_property": ["r²SCAN+SOC single point with band energies (12 atoms, 75 k-points, with a search for the band edges over many further k-points): 46 s on 16 vCPUs (AMD EPYC)."]}}